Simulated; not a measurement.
{"formula": "Pd8CuTe2", "space_group": "Immm", "property": "electric field gradients and quadrupole couplings", "method": {"name": "r²SCAN", "program": "dft", "known_error": "In our tests on 74 crystals, 83 quadrupole couplings of various elements lay typically 10% from the measured ones, and within 25% four times in five, though small ones can be far off."}, "notes": ["Spin–orbit coupling is left out, which can move the gradients at and beside Te. In our tests it moved some heavy elements' by next to nothing, and Bi's in Bi₂Se₃ by over half."], "caution": "Some of these results are doubtful; see the notes after them.", "structure": {"cell": {"a": 4.037, "b": 7.578, "c": 11.853}, "sites": [["Pd", "4g", 0, 0.2694, 0], ["Pd", "4i", 0, 0, 0.1506], ["Pd", "8l", 0, 0.2435, 0.3391], ["Cu", "2b", 0, 0.5, 0.5], ["Te", "4j", 0.5, 0, 0.3284]], "relaxed_in": "r²SCAN", "starting_structure": "a calculated one from the Alexandria database"}, "values": {"sites": null}, "ground_state": {"method": "r²SCAN", "program": "dft", "energy_above_hull_meV_per_atom": 28, "magnetic_order": "none"}, "notes_on_the_results": {"notes": ["The gradients are for atoms at rest. Vzz is the tensor's principal value of largest size, in 10²¹ V/m², and η its asymmetry. C_Q is the size of eQVzz/h, for ⁶³Cu, which has spin 3/2 and Q = −220 mb (Stone, IAEA, INDC(NDS)-0833, 2021). A site's number counts its element's sites in the structure's order. None is given as a value, since a gradient at Cu didn't settle.", "The gradient at Cu didn't settle, since its Vzz of about +0.10 changes by 0.07 on a coarser mesh of k-points.", "Vzz at other sites: Pd1 −3.54 (with η = 0.99, so of unsure sign), Pd2 −2.84, Pd3 +5.30, Te −4.13.", "At another element's site that isn't called unsure, a coarser mesh of k-points may change the gradient by up to a quarter, or by 0.04 × 10²¹ V/m² where it is small."]}, "run_times": {"this_property": ["r²SCAN single point with electric field gradients (11 atoms, 1,080 k-points): 37 s on 16 vCPUs (Intel Xeon).", "r²SCAN single point with electric field gradients (11 atoms, 540 k-points): 48 s on 4 vCPUs (Intel Xeon).", "Together these used 13 vCPU-minutes."]}}